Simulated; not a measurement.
{"formula": "Na2MnGaF8", "space_group": "Cmmm", "property": "effective masses", "method": {"name": "r²SCAN+U without spin–orbit coupling or phonons, as the bare bands' conductivity masses, averaged over each edge's carriers at 300 K", "program": "The DFT code and BoltzTraP2 26.3.1"}, "notes": ["A carrier's mass is the harmonic mean over directions.", "The distance to the next band is the least at one k-point, among the states within 0.1 eV of the edge.", "The masses are averaged over magnetic domains.", "The moments are held in their order, which a real crystal may have lost at 300 K. Another order, even of nearly the same energy, can halve or double a heavy mass.", "Values are capped at 50 mₑ. A heavier mass is only rough, and the interpolation's noise can make it far too light.", "These masses can depend strongly on the U, and with the same U two codes differed by a quarter in one of our tests. Real carriers in such a crystal may hop as small polarons, which are left out.", "The remaining notes are on the crystal's structure and ground state.", "In our tests on five chlorides and bromides, the gap in r²SCAN with a U was up to 1.5 eV too narrow. We have tested no fluoride, whose gap may be several eV too narrow.", "r²SCAN+U can choose the wrong magnetic order, or give one to a crystal that really has none."], "caution": "Some of these results are doubtful; see the notes after them.", "structure": {"cell": {"a": 6.791, "b": 7.1, "c": 6.246}, "sites": [["Na", "4k", 0, 0, 0.2547], ["Mn", "2b", 0.5, 0, 0], ["Ga", "2c", 0.5, 0, 0.5], ["F", "4g", 0.2341, 0, 0], ["F", "4h", 0.2318, 0, 0.5], ["F", "8n", 0, 0.3238, 0.2586]], "relaxed_in": "r²SCAN+U (U = 1.7 eV on Mn)", "starting_structure": "a calculated one from the Alexandria database"}, "values": {"electron_mass_mₑ": "over 50", "electron_masses_by_direction_mₑ": {"along b": "over 50", "along a": "over 50", "along c": "over 50"}, "electron_density_of_states_mass_mₑ": 27, "effective_density_of_conduction_states_at_300_K_per_cm3": 3.5e+21, "distance_to_the_next_conduction_band_of_its_spin_eV": 2.02, "hole_mass_mₑ": "over 50", "hole_masses_by_direction_mₑ": {"along c": "over 50", "along b": "over 50", "along a": "over 50"}, "hole_density_of_states_mass_mₑ": 19, "effective_density_of_valence_states_at_300_K_per_cm3": 2.1e+21, "distance_to_the_next_valence_band_of_its_spin_eV": 1.22}, "ground_state": {"method": "r²SCAN+U", "program": "dft", "energy_above_hull_meV_per_atom": 29, "magnetic_order": "antiferromagnetic"}, "notes_on_the_results": {"notes": ["Electrons: 120 mₑ along b, 120 along a and 1400 along c, with a harmonic mean of 180. Their density-of-states mass, with all bands and valleys, is 27.1 mₑ. At the edge's own wavevector, the next band of its spin lies 2.09 eV higher. Among the states within 0.1 eV of the edge, that vertical distance falls to about 2.02 eV.", "Holes: 60 mₑ along c, 71 along b and 120 along a, with a harmonic mean of 77. Their density-of-states mass, with all bands and valleys, is 19.0 mₑ. At the edge's own wavevector, the next band of its spin lies 1.27 eV lower. Among the states within 0.1 eV of the edge, that vertical distance falls to about 1.22 eV.", "The gap of these bands, 2.35 eV, is well under HSE06's, 4.11, but HSE06 can overstate the gaps of such compounds, so either may be the nearer.", "The magnetic cell is twice as large as the crystal's primitive cell. That folds the bands, so the next band can be the same one, brought from another wavevector."], "on_the_method": {"known_error": "We have no test on magnets or on bands as narrow as its electrons' and holes', whose masses depend strongly on the functional and the U, and whose real carriers often hop as small polarons."}}, "run_times": {"this_property": ["r²SCAN+U single point with band energies, 4 runs (24 atoms, 128 k-points, spin-polarised): from 23 s (bands at 63 k-points) to 59 s (bands at 320 k-points) on 16 vCPUs, summing to 2.4 min.", "BoltzTraP2, band interpolation and Boltzmann transport (24 atoms, 4 bands, 63 irreducible k-points): 3 s on 4 vCPUs (Intel Xeon).", "Together these used 39 vCPU-minutes."]}}